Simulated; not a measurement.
{"formula": "GdRh2In", "space_group": "P4/mmm", "property": "magnetic ground state among collinear orders", "method": {"name": "r²SCAN", "program": "dft", "known_error": "On compounds whose moments are Gd's in our tests, it told rightly whether a magnet has a net moment or is an antiferromagnet in 74 of 88, and gave a net moment to 14 of the 68 antiferromagnets. Its competing phases and elements may have used any of our builds. Put on one zero, their energies agreed within 0.13 meV per atom in nine of ten, but about one magnetic run in fifty ended in another state."}, "notes": ["The moments are spins alone, and a site's is that within a sphere whose radius is about 0.4 of its atom's shortest bond.", "The polarisation is averaged over about 0.1 eV.", "r²SCAN can choose the wrong magnetic order in a metal."], "caution": "Some of these results are doubtful; see the notes after them.", "structure": {"cell": {"a": 4.517, "c": 3.553}, "sites": [["Gd", "1a", 0, 0, 0], ["Rh", "2e", 0, 0.5, 0.5], ["In", "1c", 0.5, 0.5, 0]], "relaxed_in": "r²SCAN", "starting_structure": "a calculated one from the Open Quantum Materials Database"}, "values": {"magnetic_order": "ferromagnetic", "kind_of_order_is_decided_in_this_method": false, "net_moment_μB_per_formula_unit": 7.03, "magnetisation_T": 1.13, "site_moments_μB": {"Gd": 7.02, "Rh": -0.07}, "spin_polarisation_at_fermi_level_percent": 7, "list_of_orders": [{"order": "parallel spins", "energy_meV_per_magnetic_atom": 0}, {"order": "spins opposed in none of the Gd–Gd pairs at 3.55 Å and all at 4.52 Å", "energy_meV_per_magnetic_atom": 0.5}, {"order": "spins opposed in none of the Gd–Gd pairs at 3.55 Å and half at 4.52 Å", "energy_meV_per_magnetic_atom": 0.7}, {"order": "spins opposed in all of the Gd–Gd pairs at 3.55 Å and half at 4.52 Å", "energy_meV_per_magnetic_atom": 0.8}]}, "ground_state": {"method": "r²SCAN", "program": "dft", "energy_above_hull_meV_per_atom": 0}, "notes_on_the_results": {"notes": ["By their coarse meshes of k-points, the list's energies can be several meV off.", "The magnetic order is undecided, since the lowest states are too close to rank with confidence. One of them has opposed spins and no net moment, and the values are for another.", "This is the lowest state found from nine collinear starts. The list's distances and energies, per Gd, are from rougher runs with fewer k-points, on the structure relaxed from parallel spins. With the full k-points, and relaxed only where that promised a gain, the best other state (spins opposed in half of the pairs at 3.55 Å and none at 4.52 Å) lies 0.2 meV per Gd higher. The list leaves out further states, from +1.1 up."]}}